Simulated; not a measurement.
{"formula": "Sc3InN", "space_group": "Pm-3m", "property": "barrier to an atom's migration", "of": {"atom": "N", "mechanism": "interstitial", "path": "the easiest"}, "method": {"name": "r²SCAN in a supercell, on paths from nudged elastic bands in the learned potential PET-MAD", "program": "The DFT code, with UPET 0.3.1 and ASE 3.30 for the paths"}, "notes": ["The barrier is the least energy, above the lowest form of one isolated interstitial, at which the hops that were found join into an endless path. The energy to make the interstitial, its binding to other defects, and zero-point motion are left out.", "The supercell has 80 atoms and repeats every 12.6 Å, with the crystal's lattice held. The interstitial is neutral, since the crystal is a metal.", "The potential's own values, the hops' lengths and the size corrections come from structures that the learned potential PET-MAD relaxed and DFT didn't. The potential was trained on r²SCAN.", "Each energy has its own size correction, for the strain between the defect and its periodic copies, which the potential finds in a cell of 320 atoms.", "Fixed settings of the search for hops, unless a run says otherwise: BFGS relaxes the defect's forms to 0.015 eV/Å or for 150 steps, whichever comes first. A band starts with 5 to 9 images between its ends, and has springs of 1 eV/Å² and the improved tangent. FIRE moves it to 0.3 eV/Å or for 25 steps, and then, with its top image climbing and looser limits for the others, to 0.04 eV/Å or for 80 steps. A band that passes a resting place is split there. A top image that hasn't settled is then moved on its own, by BFGS. A hop is given up if its ends relax to other places, if over 0.12 eV/Å is left on its top image, or if an atom jumps over 2.2 Å between images. In a larger cell BFGS relaxes each form and saddle to 0.01 eV/Å or for 110 steps, with a saddle kept from moving along its band. Any band still running 120 minutes into the search is stopped, and so is any relaxation at 180 minutes.", "Fixed settings of DFT's correction of a hop: it takes up to 10 quasi-Newton steps, which start from the potential's force constants and move no atom over 0.2 Å. They end once the next is predicted to change the energy by under 0.02 eV, or 0.06 after the last that is allowed, and that change is added. A saddle whose first forces reach 0.15 eV/Å (rms) is also tested by a step off it, if any step is left."], "caution": "Some of these results are doubtful; see the notes after them.", "values": {"barrier_eV": 2.09, "path_crosses_the_crystal": "in all three directions", "hops_calculated_in_DFT": [{"between": "two like interstitial sites", "length_Å": 3.14, "direction": "along ⟨110⟩", "saddle_above_the_lowest_form_eV": 2.09}], "neighbours_of_the_moving_atom": {"at_the_limiting_saddle": "1 Sc at 1.93 Å and 1 In at 2.08 Å", "nearest_other_atom_there": "Sc at 2.38 Å", "nearest_Sc_there_had_they_not_moved": "1.56 Å"}, "size_correction_in_the_barrier_eV": 0.0, "by_the_learned_potential_alone": {"barrier_eV": 1.76, "energies_along_the_limiting_hop_without_size_correction_eV": [0.0, 0.36, 1.24, 1.71, 1.76, 1.72, 1.28, 0.38, 0.0], "limiting_hop_bows_by_Å": 0.0}}, "structure": {"cell": {"a": 4.455}, "sites": [["Sc", "3c", 0, 0.5, 0.5], ["In", "1a", 0, 0, 0], ["N", "1b", 0.5, 0.5, 0.5]], "relaxed_in": "r²SCAN", "starting_structure": "a measured one from the Crystallography Open Database"}, "ground_state": {"method": "r²SCAN", "program": "dft", "energy_above_hull_meV_per_atom": 0, "magnetic_order": "none"}, "notes_on_the_results": {"notes": ["As the potential relaxes it, without DFT, the interstitial is at (0.00, 0.00, 0.50), with 4 Sc at 2.12 Å and 2 In at 2.44 Å.", "On the potential's interstitial and saddle, r²SCAN found forces of 0.09 eV/Å (rms). Relaxing them in r²SCAN moved atoms by up to 0.08 Å. That took 1 step for the interstitial and 1 step for the saddle.", "In the supercell the potential has 1.76 eV for the saddle that limits its own easiest path, and on the same structures, with no atom moved, a second potential, PET-OMat, has 1.85 eV.", "The search follows a limited number of forms and hops, and can miss a lower path. Of 6 candidate hops, 1 was followed to a saddle."]}, "run_times": {"this_property": ["The learned potential PET-MAD, relaxations and nudged elastic bands for an interstitial's hops (81 atoms, at least 1 path, minima and saddles relaxed again with 321 atoms): 5.1 min on 16 vCPUs (AMD EPYC).", "The learned potential PET-MAD, finite-difference Hessian to precondition DFT's steps, 2 runs (81 atoms): 76 to 78 s each on 4 vCPUs (Intel Xeon).", "r²SCAN single point, 4 runs (81 atoms, 4×4×4 k-mesh): 61 s to 4.7 min each on 16 vCPUs, summing to 9.0 min.", "Together these used 3.9 vCPU-hours."]}}